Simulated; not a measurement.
{"subject": "A step of wet etching: the Si–H bond of SiH₂(GeH₃)–H, attacked in water by HO₂⁻, as an oxidant, with 3 further water molecules", "context": "The cluster is a free molecule that stands for one site of SiGe, with no lattice to hold it. The etchant is met in the SC-1 clean. Clusters and etchants are crossed systematically, so this needn't be a workable etch, and one step's rate isn't a film's etch rate.", "cluster_smiles": "[GeH3][SiH2:1][H:2]", "etchant_smiles": "[O-:3][OH:4]", "numbered_atoms": "1 is the centre, 2 leaves it, and 3 or an atom like it attacks, and parts from 4. Protons on N, O, S and halogens are free to move, so the names are of the starting forms.", "total_charge": -1, "method": {"search": "A learned potential (OrbMol-v2), with a correction for the solvent that we fitted to DFT, searched at random for the complexes, intermediates and saddles, with protons passing directly or by way of the other molecules. It kept only paths on which the named etchant breaks the named bond, though a water may bind the centre too, and which leave the cluster's other bonds whole. So an attack by another of the molecules, on another bond or on a capping group may be faster. Most of that search ran on a quicker network that we taught to copy the potential, which then refined the lowest. All structures are closed shells, so no path by way of radicals, or of the solid's own electrons and holes, was searched.", "structures_and_vibrations": "B3LYP-D4 in PySCF, in a C-PCM continuum of water with SMD's radii (but at least 2 Å for metals), then converged the lowest candidates, followed each saddle downhill to both its ends by relaxations in short steps, and gave the vibrations, by differences of its forces. Its basis is def2-SVP on H to F, and def2-TZVP on heavier atoms without the main groups' f functions, with diffuse functions on N, chalcogens and halogens. Every structure, vibration and energy here is from DFT or beyond. ", "energies": "Final energies are single points by PySCF, in the def2-TZVPD basis with density fitting, in SMD's continuum of water at 25 °C, with SMD18's radii for Br and I and at least 2 Å for each metal. Elements past Kr have def2's scalar-relativistic core potentials, and there is no other relativity, no spin–orbit coupling and no counterpoise correction. The second continuum is C-PCM, with 1.2 times the van der Waals radii (1.32 Å for H, and at least 2.4 Å for metals) and no surface tensions. The values in a vacuum are on the same structures. There most ions with two or more negative charges don't bind their last electrons, which only the basis holds in. CCSD(T) is a composite estimate of its basis limit in a vacuum, with ωB97M-V's solvation energy added: Hartree–Fock in quadruple zeta, MP2's correlation extrapolated from triple and quadruple zeta (both by PySCF), and Psi4's DLPNO-CCSD(T) less its local MP2 in triple zeta, with its normal cut-offs, but for a tight one on pairs and looser ones on triples. The bases are jun-cc-pV(n+d)Z for H, B to F and Al to Cl, cc-pwCVnZ for the d block, and aug-cc-pwCVnZ less its highest diffuse shell for the heavier p block, with core potentials from Cu on. The d block's outer cores and the heavier p block's d shells are correlated, and other cores are frozen. On 14 small reactions of ours, the local approximation was 0.014 eV (0.6% of their mean size) from canonical CCSD(T) on average, and at most 0.04 eV (3%), and bound every complex a little too weakly.", "charges_and_bond_orders": "Charges, Wiberg's bond orders (both in intrinsic atomic orbitals) and frontier levels are ωB97M-V's in SMD. Atoms are numbered by their lines in that point's own structure, and angles are in degrees.", "free_energies": "A free energy adds to each method's energy the zero-point and thermal terms of a rigid rotor and harmonic oscillator, with Grimme's free-rotor entropy for soft modes, at 1 mol/L. Each state is the lowest arrangement that was found for it, with no symmetry number or entropy of conformers, so values are for one bond. Changes of conformer and of hydrogen bonds, the moves of protons away from an intermediate's centre or within the reactants' and products' complexes, and a metal's uptake of water are all taken to be fast.", "barriers_and_rates": "The barrier is the largest rise in free energy along the path, from the separate reactants, their complex, or any intermediate that is reached before that rise's top. B3LYP-D4, with estimated thermal terms, judges which minima off the path are so reached. But where such a minimum seemed deep enough to raise the barrier, and its way in lay within about 30 kJ/mol of that top, ωB97M-V at 25 °C settles it for all methods. Every method's barrier is along the path that is lowest by ωB97M-V, which needn't be its own lowest. Rates are Eyring's, with no tunnelling or recrossing. The continuum is that of pure water at 25 °C at every temperature, which is a rough stand-in for a hot or concentrated bath, and its own entropy is counted in the energy. Bringing molecules together costs a gas's entropy here, so a barrier from the separate reactants probably grows too fast with temperature, by roughly 15 kJ/mol in 100 K, and these rates give no reliable activation energy."}, "known_errors": "These calculations missed their check against measurements, in every method. On 31 measured rates of molecules in water, ωB97M-V's barriers are 13 kJ/mol (17%) off on average, which is over a hundredfold in rate. It orders 49 of 53 clearly different pairs of molecules' rates rightly, but its differences are about as far off as the measured ones are large. Against 19 etch rates of Si, Ge and their compounds, each taken as one site's barrier, it's 27 kJ/mol (30%) off, and orders only 16 of 21 clear pairs rightly, so it doesn't predict selectivities. Its 22 activation energies are 30 kJ/mol (51%) too low on average. No molecule tested an oxidation, fluoride's attack on Si, or any bond of Si or Ge but Si–O, and nothing tested HfO₂, ZrO₂, a low-k film or any III–V compound but AlN. For Si–Si and Si–H bonds, ωB97M-V's barriers are 4 kJ/mol (5%) off on average against five etch rates of silicon, in baths with no oxidant. In our oxidations by peroxides, ωB97M-V is on average 14 kJ/mol (about 12% of the barrier) above CCSD(T) at 100 highest saddles whose O–O is over 1.7 Å, by up to 49, but on average level with it at 292 shorter ones. So a barrier with a long O–O is probably too high, and its choice between two mechanisms with unlike O–O lengths is unreliable. The products' complex is the lowest oxidised form that was found, which may lie further steps beyond the last saddle. In our own tests, three new searches in place of the one, with an earlier and less thorough way of following them up, moved 102 barriers by 4 kJ/mol (6%) on average, 13 of them by over 10, and by at most 26. Converging and vibrating the structures again in a triple-zeta basis on every atom moved 21 smaller cases' barriers by 1.2 kJ/mol (1.4%) on average, and by at most 4. The forces leave out the grid's response. Adding it, on a finer grid, moved 34 structures' free energies by 0.3 kJ/mol on average (0.4% of a typical barrier), and by at most 3.", "separate_reactants": {"about": "The zero of every level is the cluster alone at 1 mol/L, and the etchant together with its waters at 1 mol/L, each in the continuum. The etchant's waters are arranged as in a further search, for forms with fewer hydrogen bonds, whose softer vibrations lower the free energy. ", "cluster": {"centre": "Si1", "centre's_charge": 0.43, "centre's_neighbours": [{"atoms": "Si1–H3", "group": "H, which leaves", "length_ang": 1.486, "bond_order": 0.96, "charge": -0.13}, {"atoms": "Si1–Ge2", "group": "GeH₃", "length_ang": 2.39, "bond_order": 1.01, "charge": 0.23, "angle_from_the_leaving_atom": 110}, {"atoms": "Si1–H4", "group": "H", "length_ang": 1.486, "bond_order": 0.96, "charge": -0.13, "angle_from_the_leaving_atom": 109}, {"atoms": "Si1–H5", "group": "H", "length_ang": 1.486, "bond_order": 0.96, "charge": -0.13, "angle_from_the_leaving_atom": 109}], "highest_filled_eV": -10.049, "lowest_empty_eV": 1.314}, "etchant_with_its_waters": {"molecules": "HO₂⁻ + 3 H₂O", "highest_filled_eV": -8.871, "imaginary_modes_counted_as_real_per_cm": ["54i"]}}, "mechanism": "oxidation in several steps", "lowest_path_found": [{"point": "the reactants' complex", "molecules": "GeSiH₆ + HO₂⁻ + 3 H₂O", "free_energy_at_25_C_kJ_per_mol": {"ωB97M-V": 30.7, "PBE0-D3(BJ)": 31.1, "r²SCAN-D4": 30.5, "LC-ωPBE-D3(BJ)": 31.8, "CCSD(T)": 32.1, "ωB97M-V in C-PCM": 38.3}, "energy_without_thermal_terms_by_ωB97M-V_kJ_per_mol": -19.3, "centre": "Si2", "centre's_charge": 0.43, "centre's_neighbours": [{"atoms": "Si2–H3", "group": "H, which leaves", "length_ang": 1.486, "bond_order": 0.96, "charge": -0.13}, {"atoms": "Si2–Ge1", "group": "GeH₃", "length_ang": 2.388, "bond_order": 1.01, "charge": 0.23, "angle_from_the_leaving_atom": 110}, {"atoms": "Si2–H12", "group": "H", "length_ang": 1.483, "bond_order": 0.96, "charge": -0.13, "angle_from_the_leaving_atom": 109}, {"atoms": "Si2–H13", "group": "H", "length_ang": 1.487, "bond_order": 0.96, "charge": -0.13, "angle_from_the_leaving_atom": 108}]}, {"point": "saddle 1", "what": "Between the two ends of its descents, Si2–O4 forms.", "unstable_mode_per_cm": "52i", "that_mode_mostly_changes": ["Si2–O4"], "free_energy_at_25_C_kJ_per_mol": {"ωB97M-V": 45.8, "PBE0-D3(BJ)": 47.5, "r²SCAN-D4": 44.5, "LC-ωPBE-D3(BJ)": 51.9, "CCSD(T)": 51.1, "ωB97M-V in C-PCM": 41.8}, "energy_without_thermal_terms_by_ωB97M-V_kJ_per_mol": -21.3, "centre": "Si2", "centre's_charge": 0.47, "centre's_neighbours": [{"atoms": "Si2–H3", "group": "H, which leaves", "length_ang": 1.483, "bond_order": 0.95, "charge": -0.15}, {"atoms": "Si2–Ge1", "group": "GeH₃", "length_ang": 2.383, "bond_order": 0.99, "charge": 0.21, "angle_from_the_leaving_atom": 115}, {"atoms": "Si2–O4", "group": "O(O)", "length_ang": 2.455, "bond_order": 0.12, "charge": -0.54, "hydrogen_bonds_accepted": 2, "angle_from_the_leaving_atom": 79}, {"atoms": "Si2–H12", "group": "H", "length_ang": 1.484, "bond_order": 0.94, "charge": -0.15, "angle_from_the_leaving_atom": 116}, {"atoms": "Si2–H13", "group": "H", "length_ang": 1.512, "bond_order": 0.88, "charge": -0.2, "angle_from_the_leaving_atom": 102}]}, {"point": "intermediate 1", "what": "an adduct", "molecules": "GeSiH₇O₂⁻ + 3 H₂O", "free_energy_at_25_C_kJ_per_mol": {"ωB97M-V": 25.8, "PBE0-D3(BJ)": 25.8, "r²SCAN-D4": 22.3, "LC-ωPBE-D3(BJ)": 38.8, "CCSD(T)": 27.7, "ωB97M-V in C-PCM": 12.8}, "energy_without_thermal_terms_by_ωB97M-V_kJ_per_mol": -37.5, "centre": "Si2", "centre's_charge": 0.71, "centre's_neighbours": [{"atoms": "Si2–H3", "group": "H, which leaves", "length_ang": 1.496, "bond_order": 0.87, "charge": -0.19}, {"atoms": "Si2–Ge1", "group": "GeH₃", "length_ang": 2.563, "bond_order": 0.72, "charge": -0.02, "angle_from_the_leaving_atom": 91}, {"atoms": "Si2–O4", "group": "O(O)", "length_ang": 1.857, "bond_order": 0.41, "charge": -0.56, "hydrogen_bonds_accepted": 1, "angle_from_the_leaving_atom": 84}, {"atoms": "Si2–H12", "group": "H", "length_ang": 1.492, "bond_order": 0.89, "charge": -0.2, "angle_from_the_leaving_atom": 122}, {"atoms": "Si2–H13", "group": "H", "length_ang": 1.491, "bond_order": 0.9, "charge": -0.19, "angle_from_the_leaving_atom": 122}]}, {"point": "saddle 2", "what": "Between the two ends of its descents, H3–O4 forms, Si2–H3 breaks, O4–O5 breaks and H18 moves from O7 to O5.", "unstable_mode_per_cm": "675i", "that_mode_mostly_changes": ["H3–O4", "O4–O5"], "free_energy_at_25_C_kJ_per_mol": {"ωB97M-V": 98.4, "PBE0-D3(BJ)": 81.7, "r²SCAN-D4": 49.9, "LC-ωPBE-D3(BJ)": 121.7, "CCSD(T)": 83.4, "ωB97M-V in C-PCM": 88.9}, "energy_without_thermal_terms_by_ωB97M-V_kJ_per_mol": 35.5, "centre": "Si2", "centre's_charge": 0.69, "centre's_neighbours": [{"atoms": "Si2–H3", "group": "H, which leaves", "length_ang": 1.624, "bond_order": 0.52, "charge": -0.18}, {"atoms": "Si2–Ge1", "group": "GeH₃", "length_ang": 2.406, "bond_order": 0.93, "charge": 0.14, "angle_from_the_leaving_atom": 94}, {"atoms": "Si2–O4", "group": "O(O)", "length_ang": 1.746, "bond_order": 0.57, "charge": -0.57, "hydrogen_bonds_accepted": 1, "angle_from_the_leaving_atom": 61}, {"atoms": "Si2–H12", "group": "H", "length_ang": 1.506, "bond_order": 0.88, "charge": -0.19, "angle_from_the_leaving_atom": 93}, {"atoms": "Si2–H13", "group": "H", "length_ang": 1.515, "bond_order": 0.8, "charge": -0.24, "angle_from_the_leaving_atom": 157}], "other_changing_bonds": [{"atoms": "H3–O4", "length_ang": 1.723, "bond_order": 0.22}, {"atoms": "O4–O5", "length_ang": 1.702, "bond_order": 0.71}]}, {"point": "the products' complex", "molecules": "GeSiH₅O⁻ + 4 H₂O", "free_energy_at_25_C_kJ_per_mol": {"ωB97M-V": -403.7, "PBE0-D3(BJ)": -401.9, "r²SCAN-D4": -404.0, "LC-ωPBE-D3(BJ)": -402.0, "CCSD(T)": -416.4, "ωB97M-V in C-PCM": -407.1}, "energy_without_thermal_terms_by_ωB97M-V_kJ_per_mol": -471.4, "centre": "Si2", "centre's_charge": 0.91, "centre's_neighbours": [{"atoms": "Si2–H3", "group": "H(O), which leaves", "length_ang": 4.168, "bond_order": 0, "charge": 0.4}, {"atoms": "Si2–Ge1", "group": "GeH₃", "length_ang": 2.403, "bond_order": 0.92, "charge": 0.13}, {"atoms": "Si2–O5", "group": "O", "length_ang": 1.614, "bond_order": 0.9, "charge": -1.03, "hydrogen_bonds_accepted": 3}, {"atoms": "Si2–H12", "group": "H", "length_ang": 1.498, "bond_order": 0.88, "charge": -0.2}, {"atoms": "Si2–H13", "group": "H", "length_ang": 1.498, "bond_order": 0.88, "charge": -0.2}], "imaginary_modes_counted_as_real_per_cm": ["33i"]}], "barrier": {"at_25_C_kJ_per_mol": {"ωB97M-V": 98.4, "PBE0-D3(BJ)": 81.7, "r²SCAN-D4": 49.9, "LC-ωPBE-D3(BJ)": 121.7, "CCSD(T)": 83.4, "ωB97M-V in C-PCM": 88.9}, "range_over_the_methods_kJ_per_mol": 71.8, "that_range_as_percent_of_ωB97M-V's_barrier": 73, "by_ωB97M-V_it_runs": "from the separate reactants to saddle 2", "its_parts_by_ωB97M-V_kJ_per_mol": {"energy_in_a_vacuum": -24.3, "the_continuum": 59.8, "zero_point_energy": 7.2, "thermal_enthalpy": -3.4, "minus_T_times_entropy": 59.1}, "the_same_rise_by_the_structures'_B3LYP-D4_kJ_per_mol": 95.7}, "rates": [{"celsius": 25, "barrier_by_ωB97M-V_kJ_per_mol": 98.4, "log10_of_the_rate_per_second_with_1_mol_per_L_of_etchant": {"ωB97M-V": -4.4, "PBE0-D3(BJ)": -1.5, "r²SCAN-D4": 4.1, "LC-ωPBE-D3(BJ)": -8.5, "CCSD(T)": -1.8, "ωB97M-V in C-PCM": -2.8}, "log10_of_the_dilute_rate_constant_from_the_separate_reactants_by_ωB97M-V_L_per_mol_s": -4.4}, {"celsius": 80, "barrier_by_ωB97M-V_kJ_per_mol": 109.0, "log10_of_the_rate_per_second_with_1_mol_per_L_of_etchant": {"ωB97M-V": -3.3, "PBE0-D3(BJ)": -0.8, "r²SCAN-D4": 3.9, "LC-ωPBE-D3(BJ)": -6.7, "CCSD(T)": -1.0, "ωB97M-V in C-PCM": -1.8}}], "net_reaction": {"about": "That bond's reaction with the neutral reagent, between separate molecules in the continuum with no explicit water, each at 1 mol/L but for water, which is pure. The path's own products may differ from these, as by taking up water. Against eight measured equilibria, ωB97M-V's net reactions are 28 kJ/mol (109%) too favourable for the four in which HF replaces a borate's OH, and 6 (47%) off on average for the rest.", "smiles": "OO + [SiH3][GeH3] >> O + O[SiH2][GeH3]", "free_energy_at_25_C_kJ_per_mol": {"ωB97M-V": -407.2, "PBE0-D3(BJ)": -400.9, "r²SCAN-D4": -403.2, "LC-ωPBE-D3(BJ)": -407.7, "CCSD(T)": -419.1, "ωB97M-V in C-PCM": -404.7}, "energy_without_thermal_terms_by_ωB97M-V_kJ_per_mol": -424.7}, "starts_in_the_search": 7757, "series": ["Si–H, with H or GeH₃ on the centre, in which what changes is the number of GeH₃ groups on the centre", "Si(GeH₃)–H, with H or OH on the centre, in which what changes is the number of OH groups on the centre", "Si(GeH₃)–H, with H or F on the centre, in which what changes is the number of F groups on the centre", "SiH₂(GeH₃)–H with each etchant"], "structures_ang": {"the separate cluster": ["Si -0.064 -1.006 -0.659", "Ge 0.063 0.990 0.649", "H -1.444 -1.201 -1.174", "H 0.865 -0.924 -1.816", "H 0.305 -2.189 0.162", "H -0.323 2.220 -0.197", "H 1.495 1.201 1.182", "H -0.896 0.911 1.854"], "the reactants' complex": ["Ge 0.865 -1.023 2.164", "Si -1.507 -0.762 2.085", "H -1.920 0.425 2.878", "O 0.341 0.576 -1.242", "O 1.788 0.783 -1.226", "O -0.390 1.466 -3.610", "O 0.034 -2.014 -1.551", "O -0.614 2.432 0.357", "H 1.326 -1.265 3.617", "H 1.318 -2.230 1.317", "H 1.598 0.231 1.644", "H -1.989 -0.603 0.692", "H -2.153 -1.964 2.675", "H 2.024 0.562 -0.308", "H -0.096 1.112 -2.713", "H -0.242 0.733 -4.225", "H 0.155 -1.021 -1.410", "H 0.317 -2.414 -0.716", "H -0.250 1.727 -0.267", "H -0.604 3.249 -0.161"], "saddle 1": ["Ge 1.645 0.809 1.940", "Si 0.215 -1.095 1.836", "H -1.162 -0.884 2.344", "O -0.737 0.302 0.057", "O -1.596 1.396 0.492", "O 0.874 1.134 -1.803", "O -2.156 -1.339 -1.393", "O -0.091 -1.042 -3.302", "H 2.640 0.821 0.757", "H 2.491 0.875 3.236", "H 0.854 2.138 1.870", "H 0.324 -1.891 0.589", "H 0.800 -2.035 2.867", "H -0.993 1.941 1.029", "H 1.762 1.079 -1.421", "H 0.254 0.853 -1.046", "H -2.956 -0.877 -1.682", "H -1.667 -0.679 -0.798", "H -0.856 -1.222 -2.710", "H 0.354 -0.284 -2.860"], "intermediate 1": ["Ge -2.035 1.164 3.062", "Si -1.293 0.771 0.640", "H -2.048 -0.520 0.603", "O -0.850 0.333 -1.109", "O -0.009 1.341 -1.736", "O 2.488 0.682 -0.859", "O -0.072 -2.097 -1.881", "O 2.626 -1.918 -1.680", "H -3.580 1.292 3.345", "H -1.506 2.471 3.764", "H -1.638 0.082 4.137", "H 0.136 0.829 1.066", "H -1.919 2.061 0.229", "H 0.904 1.098 -1.422", "H 2.404 0.687 0.107", "H 2.601 -0.274 -1.099", "H -0.380 -1.186 -1.608", "H -0.386 -2.211 -2.791", "H 1.646 -2.058 -1.769", "H 2.912 -2.548 -1.001"], "saddle 2": ["Ge 2.106 0.908 -0.787", "Si 1.252 0.221 1.355", "H 1.600 -1.349 1.128", "O -0.042 -0.946 1.465", "O -1.627 -0.378 1.710", "O -0.630 -2.358 -0.836", "O -2.049 1.498 -0.176", "O -1.951 -0.345 -2.283", "H 1.112 0.588 -1.933", "H 2.383 2.433 -0.886", "H 3.431 0.200 -1.175", "H 2.349 0.409 2.369", "H 0.395 1.419 1.712", "H -1.541 -0.055 2.623", "H 0.218 -2.601 -1.236", "H -0.385 -1.883 -0.005", "H -1.290 2.100 -0.183", "H -1.865 0.860 0.566", "H -1.477 -1.079 -1.833", "H -1.991 0.357 -1.595"], "the products' complex": ["Ge 0.301 2.425 -1.428", "Si 1.057 0.145 -1.503", "H -1.328 -3.231 -0.969", "O -0.373 -3.263 -0.812", "O 0.337 -0.752 -0.370", "O -0.831 0.462 3.052", "O -2.006 0.108 0.521", "O 1.429 -0.857 2.027", "H 0.911 3.305 -2.549", "H 0.654 3.114 -0.087", "H -1.238 2.532 -1.574", "H 0.799 -0.355 -2.891", "H 2.547 0.179 -1.357", "H 1.039 -0.848 1.099", "H -1.347 0.413 2.216", "H -2.181 0.938 0.053", "H -1.131 -0.216 0.146", "H -0.109 -2.307 -0.663", "H 0.004 0.000 2.814", "H 1.469 -1.792 2.276"]}, "run_times": ["search by a learned potential (OrbMol-v2) plus a model of solvation, 2 runs (12 to 20 atoms): 329 to 1,273 s each on 16 vCPUs (AMD EPYC).", "convergence of saddles, with the descents to their ends, by B3LYP-D4 in C-PCM water, in PySCF, 2 runs (20 atoms): 384 to 405 s each on 8 vCPUs (AMD EPYC).", "relaxation of the lowest candidates by B3LYP-D4 in C-PCM water, in PySCF, 3 runs (20 atoms): 238 to 302 s each on 8 vCPUs (AMD EPYC).", "vibrations by B3LYP-D4 in C-PCM water, in PySCF, 5 runs (20 atoms): 372 to 484 s each on 16 vCPUs (AMD EPYC, Intel Xeon).", "search by a learned potential (OrbMol-v2) plus a model of solvation, 4 runs (3 to 9 atoms): 10 to 60 s each on 4 vCPUs (AMD EPYC).", "relaxation of the lowest candidates by B3LYP-D4 in C-PCM water, in PySCF, 5 runs (3 to 12 atoms): 14 to 139 s each on 4 vCPUs (AMD EPYC).", "vibrations by B3LYP-D4 in C-PCM water, in PySCF, 5 runs (3 to 12 atoms): 7 to 170 s each on 4 vCPUs (AMD EPYC).", "def2-TZVPD single points in PySCF, in four functionals in SMD water, and in ωB97M-V also in C-PCM and a vacuum, 10 runs (3 to 20 atoms): 18 to 416 s each on 4 vCPUs (AMD EPYC, Intel Xeon)."]}